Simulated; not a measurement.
{"property": "capture of carriers at a defect's level", "host": "hafnon, HfSiO₄", "formula": "HfSiO4", "space_group": "I4_1/amd", "defect": "P on a site of Si", "symbol": "P_Si", "level": "(-1/-2)", "series": ["Capture at the levels of P_Si in hafnon, HfSiO₄", "Capture at the (-1/-2) level of P_Si in hafnon, HfSiO₄, alone and with a neighbouring defect", "Capture at the (-1/-2) level of defects on a site of Si in hafnon, HfSiO₄", "Capture at the (-1/-2) level of P on a cation's site, in several hosts"], "method": "Every value is calculated by DFT, and not measured, in our plane-wave PAW DFT code. Each is under its method's name: the screened hybrid HSE06; DD-r²SCAN, which is r²SCAN with a share of 1/ε∞ = 0.269 of unscreened exact exchange; the middle-range hybrid HISS; or plain r²SCAN, whose gap is too narrow. The cell has 180 sites, on r²SCAN's lattice, with one mean-value k-point and smooth cutoffs centred on 510 eV (HSE06 and HISS) and 540 eV (DD-r²SCAN and r²SCAN). Each charge's start came from a search of many sites, shapes and spins in r²SCAN and HSE06, on an earlier build. HSE06 relaxed those starts. To find two states that a downhill path joins, one charge's structure is then given the other charge and relaxed. Each method relaxed both states at those spins, and followed each along the line through the minima, with closed shells kept unpolarised. Lower electronic states were searched for at both minima's structures, and not at the other points. The points take a looser SCF tolerance than the default, which moved a test's energy by under 0.2 meV. Where the carrier leaves its orbital on the defect, the difference of the two curves is extended as a straight line. Levels have Kumagai and Oba's correction (Phys. Rev. B 89, 195205), and count from that method's own band edges. The ions beyond the cell are added, as a second vibration that a point charge displaces, to the relaxation energies, Huang–Rhys factors, light, barriers and cross-sections. Cross-sections follow Alkauskas, Yan and Van de Walle (Phys. Rev. B 90, 075202), on each method's anharmonic curves. All take HSE06's electron–phonon coupling with the bands within 26 meV of the edge, uncorrected for the cell's charge, and a point charge's Sommerfeld factor at HSE06's harmonic mean mass. That analysis is by our own code. There is no spin–orbit coupling, dispersion term, vibrational entropy or narrowing of the gap by vibrations.", "lab_check": {"result": "This kind missed most of the marks that were set before it was compared with measurements. Only its levels passed. The figures are HSE06's, mostly for Si, Ge and GaN, and no gate oxide or silicon nitride was checked.", "levels": "Passed in HSE06 and DD-r²SCAN, and missed in the other two. 55 of 57 were found, and missed by 0.13 eV on average (10% of the gap), and by up to 0.67. DD-r²SCAN's missed by 0.13, HISS's by 0.18 and r²SCAN's by 0.28. Differences within a host missed by 0.14 eV, which is 90% of their mean size, though those over 0.2 eV had the right sign in 93% of pairs. The only three in oxides (Ga₂O₃ and ZnO) were all about 0.4 eV too shallow (34 to 71% of their depth). HSE06's gaps of GaN and AlN are 8% too narrow, and the other hybrids' 5 to 16% too wide. Oxides' gaps may be further off.", "relaxation_energies": "Missed. 20 were too large by 0.17 eV on average (53% of the measured mean), as an offset and not a factor, and the other hybrids' were larger still. In GaN about 0.07 eV of that comes from how the measured ones are defined. Changes within a host were good to 28%, and those over 0.1 eV had the right sign in 96% of pairs. Ten phonon energies were 37% too low, largely as they leave out the ions beyond the cell.", "light": "Missed. All 16 energies were too low, by 0.45 eV on average (17%; DD-r²SCAN's missed by 12% and HISS's by 11%) and by up to 1.3 in ZnO, though changes over 0.2 eV within a host all had the right sign. Ten widths in GaN were within 11% on average, but their order was unreliable.", "cross_sections": "Missed badly. 30 of 44 got a value. The 16 that release under three times their relaxation energy were off by a median factor of 10, and by up to 10⁵. The other 14 were off by a median factor of about 6,000, and by up to 10¹⁰ or more, nearly all too low, as were all 7 at attractive centres.", "barriers": "Missed. The cross-sections' own had a value for only 11, which missed by 0.02 eV on average, or as much as their size. Of the 16 classical barriers on the curves, 8 were under 0.1 eV, and the rest were 0.12 to 2.3 eV. So a high barrier or a small cross-section here doesn't show that the real capture is slow."}, "known_error": "A random sample, of 69 levels of 25 defects, was repeated in HSE06 in a cell about twice as large, at one k-point. In gaps over 2 eV the levels moved by 0.3% of the gap on average, the relaxation energies by 1.5% of their mean and the barriers by 5% of theirs. In narrower gaps those were 1.3%, 7% and 27%, the last mostly in a few cases. Cross-sections typically moved under twofold, but at worst by over 10⁵ (in Ge). By the later, fuller set of those repeats, about one in nine distances between the minima, and one in seven Huang–Rhys factors, moved by 10% or more. Searching 26 crossings in all coordinates changed their barriers by about 20% of their mean, and lowered 5 by over 0.1 eV. In a small cell, VASP's HSE06 repeated 172 sums of the two relaxation energies to 0.3% of their mean in the wider gaps, and to 0.5% in the narrower. In one more it ended in another electronic state, and was 55% higher. A barrier that rests on an extended curve is rough. Searching 61 defects again, with three times the random moves, found a lower state at 7 of their 183 stable charges (4%).", "definitions": "Q is the mass-weighted distance along the straight line from the higher charge's minimum (x = 0) to the lower's (x = 1). A charge's relaxation energy is its energy at the other's structure above its own minimum. Its phonon energy is from the cell's curvature along Q about that minimum, and its Huang–Rhys factor counts the phonons in its relaxation. A barrier on the curves is the least classical energy at which the two states meet, with the carrier at its band's edge. Tunnelling or a crossing off the line can make a real activation energy far lower, and a repulsive centre's field adds to it. Marcus's is (released − λ)²/4λ, for the mean relaxation energy λ, where the two are within twofold. A capture is inverted if it releases more than the final charge's relaxation energy. Light's energies are vertical ones, between the level and that band's edge. They're given where they lie in the gap and both charges keep the carrier on the defect, and don't show that it glows. A width is at half height, for a Gaussian. It takes one vibration along the line for all those in the cell, and so is narrower than they would give wherever soft and stiff ones both take part. A cross-section is for direct capture by many phonons alone, into one final structure, and is the coefficient over √(3kT/m), with the density-of-states mass. It leaves out capture through excited or hydrogen-like states, other vibrations, Auger capture and light, so a real one can be far larger. The carrier is taken to be in its band, though many oxides trap holes by themselves. A host's atom between the sites, with an empty site beside it, has sometimes just swung aside by about 1 Å, with its bonds whole. A small v is a vacancy.", "notes_with_values_in_HSE06_unless_they_name_another_method": ["Some of these results are doubtful; see the notes after them."], "band_gap_eV": {"HSE06": 7.24, "DD-r²SCAN": 8.59, "HISS": 8.21, "r²SCAN": 5.99}, "level_above_valence_band_eV": {"HSE06": 7.19, "DD-r²SCAN": 8.0, "HISS": 8.05, "r²SCAN": 6.2}, "distance_between_the_minima_u½Å": {"HSE06": 3.88, "DD-r²SCAN": 3.83, "HISS": 3.82, "r²SCAN": 3.87}, "longest_move_of_an_atom_Å": {"HSE06": 0.45, "DD-r²SCAN": 0.45, "HISS": 0.45, "r²SCAN": 0.46}, "part_of_each_relaxation_energy_from_ions_beyond_the_cell_eV": 0.31, "states": [{"charge": -1, "net_spin_μB": 0, "structure_in_HSE06": "One P lies between the sites, with 3 O at 1.56 to 1.58 Å and 1 Si at 2.31 Å. A 4-fold site of Si is empty, 1.10 Å from the P.", "relaxation_energy_eV": {"HSE06": 2.46, "DD-r²SCAN": 2.62, "HISS": 2.7, "r²SCAN": 2.28}, "phonon_energy_meV": {"HSE06": 40, "DD-r²SCAN": 41, "HISS": 42, "r²SCAN": 39}, "Huang_Rhys_factor": {"HSE06": 57.0, "DD-r²SCAN": 59.0, "HISS": 61.0, "r²SCAN": 54.0}}, {"charge": -2, "net_spin_μB": 1, "structure_in_HSE06": "One P lies 0.93 Å from a 4-fold site of Si, with 3 O at 1.66 to 1.79 Å and 1 Si at 2.44 Å.", "relaxation_is_a_rough_one_from_an_extended_curve_in": "HSE06, DD-r²SCAN, HISS and r²SCAN", "relaxation_energy_eV": {"HSE06": 2.41, "DD-r²SCAN": 2.28, "HISS": 2.78, "r²SCAN": 2.11}, "phonon_energy_meV": {"HSE06": 39, "DD-r²SCAN": 41, "HISS": 42, "r²SCAN": 37}, "Huang_Rhys_factor": {"HSE06": 57.0, "DD-r²SCAN": 51.0, "HISS": 62.0, "r²SCAN": 52.0}}], "electron_capture": {"reaction": "P_Si(-1) + e⁻ → P_Si(-2)", "centre": "repulsive", "energy_released_eV": {"HSE06": 0.05, "DD-r²SCAN": 0.58, "HISS": 0.16, "r²SCAN": -0.2}, "barrier_rests_on_an_extended_curve_in": "HSE06, DD-r²SCAN, HISS and r²SCAN", "Marcus's_barrier_eV": {"HSE06": 0.58, "DD-r²SCAN": 0.36, "HISS": 0.61, "r²SCAN": 0.65}, "absorbed_light_that_frees_the_carrier_eV": {"HSE06": 2.51, "DD-r²SCAN": 3.2, "HISS": 2.87, "r²SCAN": 2.08}, "doubts_on_the_cross_section": "A point charge overstates the repulsion of so heavy or weakly screened a carrier.", "direct_multiphonon_cross_section_at_300_K_cm²": {"HSE06": "under 1e-24", "DD-r²SCAN": 1.6e-24, "HISS": "under 1e-24", "r²SCAN": "under 1e-24"}, "in_HSE06": {"coupling_eV_per_u½Å": 0.029, "coupling_taken_at": "P_Si(-2)", "Sommerfeld_factor_at_300_K": 8.7e-05}}, "hole_capture": {"reaction": "P_Si(-2) + h⁺ → P_Si(-1)", "centre": "attractive", "energy_released_eV": {"HSE06": 7.19, "DD-r²SCAN": 8.0, "HISS": 8.05, "r²SCAN": 6.2}, "barrier_on_the_curves_eV": {"HSE06": "over 2.5", "DD-r²SCAN": "over 2.5", "HISS": "over 2.5", "r²SCAN": "over 2.5"}, "Marcus's_barrier_eV": {"HSE06": 2.32, "DD-r²SCAN": "over 2.5", "HISS": "over 2.5", "r²SCAN": 1.82}, "emitted_light_eV": {"HSE06": 4.73, "DD-r²SCAN": 5.39, "HISS": 5.34, "r²SCAN": 3.92}, "its_width_at_0_K_eV": {"HSE06": 0.65, "DD-r²SCAN": 0.68, "HISS": 0.69, "r²SCAN": 0.62}, "doubts_on_the_cross_section": "An attractive centre often captures much faster through its hydrogen-like states.", "direct_multiphonon_cross_section_at_300_K_cm²": {"HSE06": "under 1e-24", "DD-r²SCAN": "under 1e-24", "HISS": "under 1e-24", "r²SCAN": "under 1e-24"}, "in_HSE06": {"coupling_eV_per_u½Å": 0.0095, "coupling_taken_at": "P_Si(-2)", "Sommerfeld_factor_at_300_K": 42.0}}, "agreement_between_methods": {"the_level_lies": {"in the gap's upper half": "HSE06, DD-r²SCAN and HISS", "outside the gap": "r²SCAN"}, "the_lower_barrier_on_the_curves_is": {"the electron's": "HSE06, DD-r²SCAN, HISS and r²SCAN"}, "the_electron's_capture_is": {"not inverted": "HSE06, DD-r²SCAN, HISS and r²SCAN"}, "the_hole's_capture_is": {"inverted": "HSE06, DD-r²SCAN, HISS and r²SCAN"}, "range_of_λ_among_the_hybrids_as_percent_of_its_mean": 12}, "atoms_in_HSE06": {"orbital_that_takes_the_carrier": "By Löwdin's projections at x = 0.75 and one k-point, which can make like atoms differ, it has 51% on P1 (mostly p), 11% on O3 (mostly p) and 9% on O1 (mostly p), and 1% on the half of the atoms that is furthest from the defect.", "bonds_and_near_distances_that_change_most_Å_from_-1_to_-2": ["Hf1–O3 2.347 → 2.081", "O3–P1 1.583 → 1.794", "Si1–P1 2.308 → 2.436", "Hf4–O3 2.158 → 2.036", "Hf2–O1 2.202 → 2.091", "O1–P1 1.558 → 1.669"], "columns": "atom | place at x = 0, in Å from the defect's middle | move to x = 1, in Å | moments at x = 0 and 1, in μB | Bader charges likewise", "nearest_atoms": ["P1 | 0.00 -0.49 -0.24 | 0.15 0.12 0.18 | 0.00 0.47 | 2.37 1.62", "O1 | 0.00 -0.72 1.30 | -0.42 -0.10 0.14 | 0.00 0.11 | -1.52 -1.45", "O2 | -1.18 0.37 -0.84 | 0.05 -0.03 0.01 | 0.00 0.03 | -1.51 -1.47", "O3 | 1.18 0.37 -0.85 | 0.05 0.21 -0.28 | 0.00 0.12 | -1.51 -1.37", "O4 | 0.00 1.77 1.48 | -0.01 -0.04 0.00 | 0.00 0.03 | -1.27 -1.27", "Si1 | 0.00 -2.59 -1.20 | 0.04 0.05 0.04 | 0.00 0.04 | 3.25 3.21", "O5 | 0.00 -1.58 -2.54 | 0.01 0.02 0.03 | 0.00 0.01 | -1.50 -1.51", "O6 | 1.24 -2.94 -0.15 | 0.01 -0.06 0.02 | 0.00 0.00 | -1.52 -1.53", "O7 | -1.24 -2.94 -0.15 | 0.00 0.05 -0.01 | 0.00 0.01 | -1.52 -1.52", "Hf1 | 0.00 0.52 -2.87 | 0.04 0.01 0.04 | 0.00 0.02 | 2.82 2.82", "Hf2 | 0.00 -2.87 1.77 | -0.03 0.02 0.02 | 0.00 0.03 | 2.83 2.81", "Hf3 | -3.29 0.49 -1.25 | 0.08 -0.01 0.02 | 0.00 0.01 | 2.85 2.84", "Hf4 | 3.29 0.49 -1.25 | -0.04 0.02 -0.07 | 0.00 0.01 | 2.85 2.83"]}, "curves_in_HSE06": {"columns": "x | Q in u½Å | the cell's energy in eV above its own minimum, of P_Si(-1) | of P_Si(-2). Brackets mark a point that the curve leaves out, as one charge's electrons are changing their state there or before it, and a dash one that wasn't obtained.", "points": ["-0.87 | -3.36 | 2.617 | (2.957)", "-0.65 | -2.53 | 1.417 | (1.767)", "-0.44 | -1.71 | 0.617 | (0.976)", "-0.23 | -0.90 | 0.163 | (0.527)", "0.00 | 0.00 | 0.000 | (0.360)", "0.25 | 0.97 | 0.168 | (0.479)", "0.50 | 1.94 | 0.626 | (0.505)", "0.75 | 2.91 | 1.309 | 0.165", "1.00 | 3.88 | 2.154 | 0.000", "1.24 | 4.80 | 3.080 | 0.160", "1.46 | 5.67 | 4.069 | 0.592", "1.71 | 6.65 | 5.357 | 1.390", "1.99 | 7.71 | 6.971 | 2.592"]}, "host_crystal": {"primitive_cell_Å": ["3.2906 3.2906 2.9854", "-3.2906 -3.2906 2.9854", "3.2906 -3.2906 -2.9854"], "supercell_matrix": [[3, 1, 1], [-1, 0, 2], [-2, -3, -2]], "nearest_image_Å": 13.7, "means_over_directions_in_r²SCAN": {"optical_permittivity": 3.72, "static_permittivity": 11.6, "mean_longitudinal_optical_phonon_meV": 95}, "masses_of_one_band_and_valley_in_HSE06": {"electron": {"density_of_states": 6.1, "harmonic_mean": 2.6}, "hole": {"density_of_states": 3.6, "harmonic_mean": 2.3}}}, "notes_on_the_results": {"notes_with_values_in_HSE06_unless_they_name_another_method": ["In P_Si(-1), P has left its site.", "P_Si(-2) is never the lowest charge (a negative U), by at least 0.69 eV: -1 and -3 are equal at 6.50 eV from the valence band's edge.", "In HSE06, HISS and r²SCAN the carrier changes its orbital on the defect between the minima. The curves keep to one orbital, so barriers beyond that change are less sure.", "In r²SCAN the level lies outside the gap, so one of the two charges would give up its carrier to a band.", "With no defect, this host traps electrons in HSE06, and this level is little deeper than that, if at all. "]}, "run_times": ["HSE06 relaxation and search for lower electronic states in our DFT code, 3 runs (180 atoms): 30 to 34 s each on one H100.", "HSE06 in our DFT code: both charges' relaxations, the points of both curves, and the searches for lower electronic states (180 atoms): 286 s on one H100.", "HSE06 relaxation of the perfect supercell, and band edges in the primitive cell, in our DFT code (180 atoms): 23 s on one H200.", "HSE06 electron–phonon couplings with the band edges in our DFT code (180 atoms): 183 s on one H100.", "DD-r²SCAN in our DFT code: both charges' relaxations, the points of both curves, and the searches for lower electronic states (180 atoms): 482 s on one H100.", "DD-r²SCAN relaxation of the perfect supercell, and band edges in the primitive cell, in our DFT code (180 atoms): 21 s on one H200.", "HISS in our DFT code: both charges' relaxations, the points of both curves, and the searches for lower electronic states (180 atoms): 378 s on one H100.", "HISS relaxation of the perfect supercell, and band edges in the primitive cell, in our DFT code (180 atoms): 57 s on one H200.", "r²SCAN in our DFT code: both charges' relaxations, the points of both curves, and the searches for lower electronic states (180 atoms): 1,669 s on 32 vCPUs (AMD EPYC 9755).", "r²SCAN relaxation of the perfect supercell, and band edges in the primitive cell, in our DFT code (180 atoms): 29 s on 32 vCPUs (AMD EPYC)."]}